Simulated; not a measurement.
{"formula": "CaLa2Sc2In5", "space_group": "P4/mbm", "property": "orbital make-up of the electronic states", "method": {"name": "r²SCAN, with Löwdin's projections of the states", "program": "our DFT code", "known_error": "In our tests on 61 crystals, our DFT code and VASP agreed within 0.05 eV on a centre and 1 point on a share nine times in ten, but another choice of orbitals often changes a share by 10 to 60% of itself, and typically moves a centre by 0.1 eV, or by 0.3 for an early metal's d and 0.7 for a metal's p."}, "notes": ["Our DFT code projects the states on free atoms' orbitals, made orthogonal by Löwdin's method, and our own script averages over energy, so counts and shares are approximate.", "A shell's centre is the mean energy of the middle 80% of its filled states, over all its element's atoms, and its marks are the means around their 10% and 90% points. Its count includes its share of the bonds, so a formally empty shell has one too.", "Energies are from the Fermi level, and states are counted down to −12 eV, or −17 for La 5d, Sc 3d, In 5s and In 5p. A shell may have gaps between its marks, so its centre is a mean and needn't be a level. Weight in a distant band can pull a mark far out, and the centre too.", "Densities of states are of both spins, and are converged to about 5%, except beside narrow peaks and in dips. Those at the Fermi level are averaged over about 0.1 eV, so beside a steep edge they take in its tail.", "The rest of the states lies in shells that aren't named, such as most elements' outer s, or in no orbital, as between the atoms. Most metals' empty p shells aren't projected on, so their neighbours' counts and shares take in part of that weight.", "The empty d shell of Ca is projected on for the shares, and not for the counts.", "The d shells of Ca, La and Sc are wide enough to take in part of the neighbours' states, so their weight in the filled states and at the Fermi level can be too high.", "The f shell of La is empty in the free atom, so its count is mixed in from other states, and its weight in the filled states and at the Fermi level depends much on the projection.", "These states are calculated without spin–orbit coupling, which would split In 5p."], "caution": "The crystal's structure or ground state is in some doubt; see the notes after the results.", "structure": {"cell": {"a": 10.697, "c": 4.734}, "sites": [["Ca", "2a", 0, 0, 0], ["La", "4g", 0.1829, 0.6829, 0], ["Sc", "4g", 0.3851, 0.8851, 0], ["In", "2c", 0, 0.5, 0.5], ["In", "8j", 0.0607, 0.2068, 0.5]], "relaxed_in": "r²SCAN", "starting_structure": "a calculated one from the Alexandria database"}, "values": {"filled_shells": {"La 5d": {"electrons_per_atom": 2.3, "centre_eV": -1.69, "lower_mark_eV": -5.1, "upper_mark_eV": -0.3}, "La 4f": {"electrons_per_atom": 0.2, "centre_eV": -0.81, "lower_mark_eV": -2.9, "upper_mark_eV": -0.1}, "Sc 3d": {"electrons_per_atom": 1.8, "centre_eV": -1.3, "lower_mark_eV": -4.2, "upper_mark_eV": -0.2}, "In 5s": {"electrons_per_atom": 1.2, "centre_eV": -5.49, "lower_mark_eV": -7.4, "upper_mark_eV": -2.7}, "In 5p": {"electrons_per_atom": 2.3, "centre_eV": -2.01, "lower_mark_eV": -5.5, "upper_mark_eV": -0.4}}, "states_at_the_fermi_level_per_eV_per_atom": 0.68, "mean_states_per_eV_per_atom_in_ranges_from_the_fermi_level": {"−1.5 to 0 eV": 0.72, "−0.3 to 0 eV": 0.77, "0 to 0.3 eV": 0.66, "0 to 1.5 eV": 0.9}, "shares_at_the_fermi_level_percent": {"In 5p": 32, "Sc 3d": 29, "La 5d": 22, "Ca 3d": 5, "La 4f": 5, "In 5s": 4, "the rest": 4}, "states_at_the_fermi_level_per_eV_per_atom_of_its_element": {"Ca 3d": 0.33, "La 5d": 0.74, "La 4f": 0.16, "Sc 3d": 0.98, "In 5s": 0.049, "In 5p": 0.44}}, "ground_state": {"method": "r²SCAN", "program": "our DFT code", "energy_above_hull_meV_per_atom": 102, "magnetic_order": "ferromagnetic", "kind_of_order_is_decided_in_this_method": false}, "notes_on_the_results": {"notes": ["Within 1.5 eV of the Fermi level the density of states, per eV and atom and averaged over about 0.1 eV, is highest (1.50) at the upper end of that range. Within 1.5 eV of the Fermi level it is lowest (0.58) at −0.80 eV.", "The remaining notes are on the crystal's structure and ground state.", "The magnetic order is undecided, since the lowest states are too close to rank with confidence. DFT often gives a metal weak moments that the real one lacks, so this one's may not be real."]}, "run_times": {"this_property": ["Our DFT code, r²SCAN single point with density of states, 2 runs (20 atoms, 128 k-points, 504-point k-mesh for the density of states, spin-polarised): 4.0 to 5.7 min each on 16 vCPUs (Intel Xeon).", "Of these, the runs added for the analysis of the shells (methods run: r²SCAN) used 65 vCPU-minutes.", "Of these, the runs added for the analysis of the Fermi level (methods run: r²SCAN) used 91 vCPU-minutes.", "A calculation may also rest on runs that weren't added for it."]}}